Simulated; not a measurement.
{"step": "AlHBr2* → AlHBr* + Br*", "face": "D0₂₃-ZrAl₃(110)", "about": "Part of a network of reactions for the thermal atomic layer deposition of ZrAl3 on itself. The slab was cut from the crystal at rev-vdW-DF2's lattice (a = 4.007, c = 17.296 Å), and is 8.6 Å thick, with its lowest 57% of atoms held and Al outermost. In rev-vdW-DF2 it had the lowest surface energy of 26 endings of 5 low-index faces that aren't polar, each in its smallest cell, at chemical potentials midway between those of the film's equilibria with its two neighbouring solids. In rev-vdW-DF2's tests of this slab with Cl, CO and an adatom, a finer k-mesh than the energies' moved an energy of adsorption by up to 0.03 eV (1.9%), a wider cell (where the site was the same) by 0.01 eV (0.7%), and more held layers by 0.05 eV (3.6%), where the percentages are of those energies' mean size. The film is taken to be this form of the crystal, though it may grow in another, or be amorphous.", "method": "Plane-wave PAW DFT in our DFT code. rev-vdW-DF2 made the structures and vibrations, from starts that learned potentials proposed, and r²SCAN+rVV10, optB88-vdW and RPBE are single points on those structures. optB88-vdW is close kin to rev-vdW-DF2, so their agreement shows little, and RPBE has no dispersion, so it binds large fragments too weakly. A star marks what is adsorbed. Each fragment is alone in its cell on a clean face, where a film that grows is crowded and rough. Energies are electronic, with no zero-point energy unless they say so. The slab is Al66Zr18, with its lowest 48 atoms held, in a cell of 1.47 nm² by 25 Å, with a dipole correction. Its k-mesh is 2×2 shifted for structures and 3×3 shifted for energies, which are extrapolated from a Gaussian smearing of 0.2 eV. Each energy had a search for lower electronic states. rev-vdW-DF2's also tested for a magnet, and the other methods have spin only where it found one. Wavenumbers are with the slab held still, so by the reduced mass the stretch of a bond to one of its atoms is too low, by up to about half where that atom is much the lighter. Reactants and products are each at their lowest found, and apart, from runs that aren't among those timed here. Free molecules and solids were relaxed in rev-vdW-DF2 too, in cells and meshes of their own, and each method has one cutoff for them and the slab. Atoms count as bonded within 1.22 times the sum of their covalent radii plus 0.1 Å, and hollows of different stacking aren't told apart.", "search": "The learned potential PET-MAD began 18 scans and 40 guesses with the bonds half made, and refined the lowest, which it also tried at 24 other places. Another learned potential climbed from 32 copies of the lowest tops. DFT tried 3 of the lowest paths, and a lower one may exist. Moves between sites and conformers are taken to be faster than the step. One calculator jumped between all these structures, which is the likely cause of any warning on its trajectory's energy.", "known_errors": ["Against 15 barriers of small molecules on Ru, Rh, Ir and NiAl, derived from measurements (three are those of functionals that match molecular beams, one of them RPBE), the mean absolute error was 0.41 eV (46% of the mean size) in rev-vdW-DF2, 0.50 (55%) in r²SCAN+rVV10, 0.35 (39%) in optB88-vdW and 0.16 (18%) in RPBE. On average rev-vdW-DF2 put the 7 from the gas 0.56 eV (77%) too low, the 5 splittings on the surface 0.29 eV (31%) too low and the 3 recombinations 0.28 eV (22%) too high. In rev-vdW-DF2, 29 differences between them of over 0.2 eV (0.87 on average) were 58% off, and 86% had the right sign. So rev-vdW-DF2 missed our pass mark (0.2 eV and 25%, with differences under 50% off and 85% right in sign). RPBE met it. Trends between faces are barely tested. No measured case had a halogen, a precursor or a large ligand, or was on Mo or a silicide.", "In all 26 whole reactions that were checked against tabulated enthalpies (of metal halides, carbonyls and RuO₄), all four methods put the way from the gaseous precursor to the film too far uphill, by a mean 1.6 to 1.9 eV a molecule (47% to 57% of the mean size). Their spread doesn't show this error, and how it's shared among the steps is unknown.", "A random 162 steps were searched again on PET-MAD alone, about three times as hard and from another seed. In rev-vdW-DF2 its top was over 0.1 eV lower (about 14% of a typical barrier) in 24, and that much higher in 11. Only 10 of the lower ones were converged saddles that lead to the products, and those were at most 0.5 eV lower.", "As a test of the program alone, VASP made r²SCAN+rVV10 single points on the same structures for 1099 steps of smaller fragments without spin. Its barriers differed from our DFT code's by a mean 0.004 eV (0.6% of their mean size), and by at most 0.03."], "outcome": "The top is a saddle that was converged on DFT's forces, with a negative curvature along its mode. DFT relaxations from its two sides gave the structures before and after it. Those could stop at 0.05 eV/Å, so either may be a shelf and no true minimum.", "top_above_the_reactants_eV": {"rev-vdW-DF2": 0.24, "r²SCAN+rVV10": 0.28, "optB88-vdW": 0.23, "RPBE": 0.22, "range": "0.06 eV, 25% of their mean size (0.05 eV without RPBE)"}, "top_above_the_free_molecule_eV": {"rev-vdW-DF2": -2.1, "r²SCAN+rVV10": -2.24, "optB88-vdW": -2.05, "RPBE": -1.41, "range": "0.83 eV, 43% of their mean size (0.19 eV without RPBE)", "signs": "agree"}, "reaction_energy_eV": {"rev-vdW-DF2": 0.13, "r²SCAN+rVV10": 0.17, "optB88-vdW": 0.13, "RPBE": 0.04, "range": "0.13 eV, 111% of their mean size (0.04 eV without RPBE)", "signs": "agree"}, "rates": {"about": "By transition-state theory, at kT/h over the highest in free energy of the top and the two sides, with no tunnelling, diffusion or count of equivalent paths. Where two fragments meet, a constant is per site, and is to be multiplied by both coverages. The adsorbate's atoms vibrate harmonically on a rigid slab, with imaginary modes and those under 50 cm⁻¹ raised to that, which understates the entropy of what is loosely bound.", "°C": [200, 300, 400], "forward": {"rev-vdW-DF2_zero_point_change_to_the_top_eV": -0.01, "rev-vdW-DF2_prefactor_over_the_top_at_300_°C_per_s": "2.9e+12", "log10_rate_constant_per_s": {"rev-vdW-DF2": [10.0, 10.4, 10.8], "r²SCAN+rVV10": [9.6, 10.1, 10.5], "optB88-vdW": [10.0, 10.5, 10.8], "RPBE": [10.2, 10.6, 10.9], "range": [0.6, 0.5, 0.4], "range_without_RPBE": [0.4, 0.4, 0.3]}}, "backward": {"rev-vdW-DF2_zero_point_change_to_the_top_eV": 0.0, "rev-vdW-DF2_prefactor_over_the_top_at_300_°C_per_s": "2.0e+12", "log10_rate_constant_per_s": {"rev-vdW-DF2": [11.2, 11.4, 11.5], "r²SCAN+rVV10": [11.1, 11.4, 11.5], "optB88-vdW": [11.2, 11.4, 11.5], "RPBE": [10.4, 10.7, 10.9], "range": [0.8, 0.7, 0.6], "range_without_RPBE": [0.1, 0.0, 0.0]}}, "from_the_gas": {"about": "Of an ideal gas that is trapped at every collision, and then either leaves or takes this step, on 15 sites a nm².", "collisions_per_site_and_s_at_10_Pa": [5900.0, 5400.0, 4900.0], "log10_chance_per_collision": {"rev-vdW-DF2": [0.0, 0.0, 0.0], "r²SCAN+rVV10": [0.0, 0.0, 0.0], "optB88-vdW": [0.0, 0.0, 0.0], "RPBE": [0.0, 0.0, 0.0], "range": [0.0, 0.0, 0.0], "range_without_RPBE": [0.0, 0.0, 0.0]}}}, "in_rev-vdW-DF2": {"apart": {"AlHBr2*": "Al to 3 Al and 1 Zr; Br to 1 Al (×2); H to 1 Al", "AlHBr*": "Al to 3 Al and 1 Zr; H to 1 Al", "Br*": "Br to 2 Al"}, "along_the_path": {"before": {"eV_against_the_top_on_the_structures_mesh": -0.2, "parting_Al1–Br3_Å": 2.45, "bonded": "Al to 3 Al and 1 Zr; Br to 1 Al (×2); H to 1 Al"}, "top": {"eV_against_the_top_on_the_structures_mesh": 0.0, "parting_Al1–Br3_Å": 2.95, "bonded": "Al to 3 Al and 1 Zr; Br to 1 Al; H to 1 Al"}, "after": {"eV_against_the_top_on_the_structures_mesh": -0.11, "parting_Al1–Br3_Å": 3.71, "bonded": "Al to 3 Al and 1 Zr; Br to 2 Al; H to 1 Al"}}, "at_the_top": {"bonds_to_the_slab_Å": {"Al1–Al(s)": [2.66, 2.88, 3.03], "Al1–Zr(s)": [2.77], "Br3–Al(s)": [2.49], "H4–Al(s)": [1.78]}, "own_bonds_Å": {"Al1–Br2": 2.31, "Al1–Br3": 2.95, "Al1–H4": 1.77}, "bader_charge_e": -1.31, "bader_charges_e": {"Al1": 1.08, "Br2": -0.77, "Br3": -0.77, "H4": -0.85}, "work_function_eV": {"clean": 4.21, "with_it": 4.66}, "d_band_centre_of_the_bonded_atoms_when_clean_eV": 1.24, "largest_move_of_a_slab_atom_Å": 0.17, "wavenumbers_cm-1": "51i 32 41 49 86 134 170 226 404 552 1139 1237", "structure_Å": "Al1 0.00 0.00 1.22; Br2 -0.95 -0.95 3.10; Br3 2.76 0.07 2.26; H4 -0.19 1.73 1.51; Zr(s) 0.00 -0.49 -1.51; Al(s) 2.43 -0.99 0.03; Al(s) -2.61 0.05 -0.32; Al(s) -0.56 2.20 -0.17"}}, "notes": ["No barrier was sought between the gas and its adsorbed state."], "run_times": ["a search for a fragment's poses with the learned potential PET-MAD (88 atoms): 599 s on 16 vCPUs (Intel Xeon).", "a search for a step's saddles with the learned potential PET-MAD (88 atoms): 544 s on 16 vCPUs (Intel Xeon).", "rev-vdW-DF2 search for a saddle and its ends in our DFT code, with the learned potential PET-MAD choosing the steps (88 atoms): 435 s on 16 vCPUs (AMD EPYC).", "rev-vdW-DF2 relaxation of a slab in our DFT code (84 atoms): 34 s on 16 vCPUs (Intel Xeon).", "rev-vdW-DF2 single point on a slab in our DFT code, with a search for lower electronic states, 3 runs (84 to 88 atoms): 63 to 272 s each on 16 vCPUs (AMD EPYC, Intel Xeon).", "r²SCAN+rVV10 single point on a slab in our DFT code, with a search for lower electronic states, 2 runs (84 to 88 atoms): 99 to 231 s each on 16 vCPUs (AMD EPYC, Intel Xeon).", "optB88-vdW single point on a slab in our DFT code, with a search for lower electronic states, 2 runs (84 to 88 atoms): 46 to 56 s each on 16 vCPUs (AMD EPYC).", "RPBE single point on a slab in our DFT code, with a search for lower electronic states, 2 runs (84 to 88 atoms): 31 to 36 s each on 16 vCPUs (AMD EPYC).", "searches for saddles and their ends with a learned potential, and not DFT (88 atoms): 14 s on one shared H100.", "rev-vdW-DF2 force constants of an adsorbate by finite differences in our DFT code (88 atoms): 266 s on 16 vCPUs (AMD EPYC)."]}